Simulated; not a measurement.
{"series": "Knocking Ti, kicked with one shared ligand, off bare TiN(100), along the normal, after a modification (N replaced by O)", "what_changes": "the coverage, and with it the site", "about": "These values are gathered from the members' own records, and the series may have further members that aren't given here. A pair of members is compared in the methods that have both. The methods disagree on it if two put it in opposite orders, each by more than any stated margin, and it's otherwise too close to tell if one is within that margin. Signs are counted likewise. A percentage is null where the mean size is within the margin. Agreement between methods doesn't show that they're right.", "quantities": [{"quantity": "the least kick that takes it off, in eV", "methods_and_checks": ["Molecular dynamics in r²SCAN in VASP, on few k-points, with each threshold found to within 3%. Where surfaces are compared, each has one site, chosen for its few bonds to the host, and beside a foreign atom if any is. It needn't be the easiest site. A group's atoms all get the same velocity, and the threshold for a recoil of just one of them could be quite different. A sample was searched again in other functionals. Three thresholds in r²SCAN were checked against electron-beam damage. A threshold's largest part is the energy to free an atom, which was checked by 24 elements' cohesive energies, without zero-point or spin–orbit terms. In r²SCAN those are a mean of 0.36 eV (6%) off, and the differences between elements 0.51 eV (25%), of which 94% have the right sign. The three thresholds meet the marks that were set beforehand, and those differences miss theirs, of 20%. Neither check has a surface of this sort, so it's unchecked."], "members": [{"member": "1 in the cell, or 1.4 per nm²: TiO from atom 50, with 8 bonds to N and Ti", "r²SCAN": 10.7}, {"member": "2 in the cell, or 2.8 per nm²: TiO from atom 48, with 8 bonds to N, O and Ti", "r²SCAN": 10.6}, {"member": "4 in the cell, or 5.6 per nm²: TiO from atom 40, with 8 bonds to N, O and Ti", "r²SCAN": 10.9}, {"member": "6 in the cell, or 8.4 per nm²: TiO from atom 40, with 8 bonds to N, O and Ti", "r²SCAN": 10.0}, {"member": "8 in the cell, or 11.2 per nm²: TiO from atom 49, with 7 bonds to O and Ti", "note": "Ti leaves.", "r²SCAN": 7.14}]}, {"quantity": "the frozen removal energy, in eV", "methods_and_checks": ["In VASP, on few k-points. The energy to take the kicked atoms far away with every atom frozen, theirs and the slab's, as single points on the r²SCAN structure. The slab and the free atoms are each neutral, and each the lowest that a few starting spins led to. The other methods start from r²SCAN's electronic states, and only rVV10 has long-range dispersion. Nothing relaxes, so it's more than a desorption energy. It can't be measured."], "members": [{"member": "1 in the cell, or 1.4 per nm²: TiO from atom 50, with 8 bonds to N and Ti", "r²SCAN": 12.49, "r²SCAN+rVV10": 12.9, "PBEsol": 13.26, "RPBE": 10.86}, {"member": "2 in the cell, or 2.8 per nm²: TiO from atom 48, with 8 bonds to N, O and Ti", "r²SCAN": 11.79, "r²SCAN+rVV10": 12.2, "PBEsol": 12.58, "RPBE": 10.2}, {"member": "4 in the cell, or 5.6 per nm²: TiO from atom 40, with 8 bonds to N, O and Ti", "r²SCAN": 11.72, "r²SCAN+rVV10": 12.13, "PBEsol": 12.55, "RPBE": 10.16}, {"member": "6 in the cell, or 8.4 per nm²: TiO from atom 40, with 8 bonds to N, O and Ti", "r²SCAN": 10.75, "r²SCAN+rVV10": 11.17, "PBEsol": 11.63, "RPBE": 9.19}, {"member": "8 in the cell, or 11.2 per nm²: TiO from atom 49, with 7 bonds to O and Ti", "r²SCAN": 8.93, "r²SCAN+rVV10": 9.32, "PBEsol": 9.87, "RPBE": 7.62}], "agreement": {"margin": 0.1, "all methods": {"on_each_member's_sign": {"agree": 5, "disagree": 0}, "on_each_pair's_order": {"agree": 9, "disagree": 0, "too_close_to_tell": 1}}, "r²SCAN+rVV10 against r²SCAN": {"on_each_member's_sign": {"agree": 5, "disagree": 0}, "on_each_pair's_order": {"agree": 9, "disagree": 0, "too_close_to_tell": 1}, "mean_difference": 0.408, "mean_absolute_difference_as_percent_of_the_mean_size": 3.7, "mean_absolute_difference_in_changes_between_members_as_percent_of_their_mean_size": 0.7}, "PBEsol against r²SCAN": {"on_each_member's_sign": {"agree": 5, "disagree": 0}, "on_each_pair's_order": {"agree": 9, "disagree": 0, "too_close_to_tell": 1}, "mean_difference": 0.842, "mean_absolute_difference_as_percent_of_the_mean_size": 7.6, "mean_absolute_difference_in_changes_between_members_as_percent_of_their_mean_size": 5.3}, "RPBE against r²SCAN": {"on_each_member's_sign": {"agree": 5, "disagree": 0}, "on_each_pair's_order": {"agree": 9, "disagree": 0, "too_close_to_tell": 1}, "mean_difference": -1.53, "mean_absolute_difference_as_percent_of_the_mean_size": 13.7, "mean_absolute_difference_in_changes_between_members_as_percent_of_their_mean_size": 8.2}}}]}